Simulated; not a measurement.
{"formula": "MgMn2O4", "space_group": "Imma", "property": "relaxed structure and formation energy", "method": {"name": "r²SCAN+U (U = 1.7 eV on Mn)", "program": "dft", "known_error": "On oxides and halides with a U in our tests, it missed measured formation enthalpies by 0.03 eV per atom and volumes by 1% on average. Its competing phases and elements may have used any of our builds. Put on one zero, their energies agreed within 0.13 meV per atom in nine of ten, but about one magnetic run in fifty ended in another state."}, "notes": ["A learned potential took the relaxation's first steps, and DFT finished it. No distortion of lower symmetry was looked for, except any that an order of spins or orbitals brings, so the crystal may be unstable against one.", "The hull is built from a list of measured and predicted phases of these elements, in the same method. Most of those were relaxed by a learned potential and then loosely by DFT, which in a few left the potential's cell as it was.", "The energies of the metals with a U, and of O₂, F₂ and Cl₂, each have a shift that is fitted to measured formation enthalpies.", "A label such as Mn1 counts that element's sites, in the structure's order.", "The formation energy is relative to hcp Mg, Mn's fitted energy and O₂'s fitted energy.", "The relaxed crystal is itself among the listed phases, one from the Materials Project.", "Its gap is called direct or indirect in the zone of the magnetic cell, which is twice as large as the crystal's primitive cell and folds its bands.", "In our tests on oxides, the gap in r²SCAN with a U missed measured ones by 0.5 eV on average, and was about as often too wide as too narrow.", "r²SCAN+U can choose the wrong magnetic order, or give one to a crystal that really has none."], "values": {"formation_energy_eV_per_atom": -2.307, "energy_above_hull_meV_per_atom": 28, "band_gap_eV": 0.72, "gap_is_direct": false, "least_direct_gap_eV": 1.04, "density_g_per_cm3": 4.42, "volume_Å3_per_atom": 10.63, "magnetic_order": "antiferromagnetic", "kind_of_order_is_decided_in_this_method": true, "net_moment_μB_per_formula_unit": 0.0, "dimensions_of_bonding": 3, "is_polar": false, "nearest_neighbours_Å": {"Mn–O": 1.88, "Mg–O": 2.04}, "neighbours": {"Mg": "6 O (4 at 2.04 and 2 at 2.10 Å) [MgO₆ octahedron, angles 79 to 101°]", "Mn1": "6 O (2 at 1.88 and 4 at 1.96 Å) [MnO₆ octahedron, angles 82 to 98°]", "Mn2": "4 O (2 at 1.98 and 2 at 2.06 Å) [MnO₄ tetrahedron]", "O1": "3 Mn (2 at 1.96 and 1 at 2.06 Å) and 1 Mg at 2.10 Å", "O2": "2 Mn at 1.88 and 1.98 Å and 2 Mg at 2.04 Å"}, "shortest_distances_of_other_pairs_Å": {"Mn–Mn": 2.95, "Mg–Mg": 2.98, "Mg–Mn": 2.98}, "lowest_mixture_of_other_formulas": [{"formula": "MgMn5O8", "space_group": "I-4m2", "share_of_atoms": 0.667, "formation_energy_eV_per_atom": -2.196, "structure_is_from": "the Materials Project"}, {"formula": "Mg2MnO4", "space_group": "P4_122", "share_of_atoms": 0.333, "formation_energy_eV_per_atom": -2.598, "structure_is_by_analogy": true}], "energy_above_that_mixture_meV_per_atom": 23}, "measured": ["Measured on MgMn2O4 (phase not stated): saturation moment per atom 0.029 μB (4.2 K, approximate).", "Measured on MgMn2O4 (I41/amd): volume 10.88 Å³/atom (diffraction)."], "structure": {"cell": {"a": 5.894, "b": 5.953, "c": 8.483}, "sites": [["Mg", "4a", 0, 0, 0], ["Mn", "4c", 0.25, 0.25, 0.25], ["Mn", "4e", 0, 0.25, 0.613], ["O", "8h", 0, 0.0331, 0.247], ["O", "8i", 0.2324, 0.25, 0.0286]], "relaxed_in": "r²SCAN+U (U = 1.7 eV on Mn)", "before_relaxation": {"source": "a calculated one from the Alexandria database", "space_group": "Imma", "cell": {"a": 6.02, "b": 6.03, "c": 8.609}, "sites": [["Mg", "4a", 0, 0, 0], ["Mn", "4c", 0.25, 0.25, 0.25], ["Mn", "4e", 0, 0.25, 0.6121], ["O", "8h", 0, 0.0311, 0.2471], ["O", "8i", 0.2304, 0.25, 0.0253]]}}, "notes_on_the_results": {"notes": ["Through its 6 O, Mg shares edges with 2 Mg and 4 Mn, and corners with 6 Mn. Through its 6 O, Mn1 shares edges with 4 Mg and 2 Mn, and corners with 6 Mn (Mn–O–Mn 122 to 124°). Through its 4 O, Mn2 shares corners with 6 Mg and 6 Mn (Mn–O–Mn 122 to 124°).", "The crystal lies 28 meV per atom above another structure of this formula, a measured one (COD 1528844) in space group I4_1/amd. That structure has a formation energy of −2.335 eV per atom and 11.0 Å³ per atom, and is listed with 14 atoms in its primitive cell. On its own mesh of k-points, that structure's gap is 1.7 eV in r²SCAN+U (a full calculation may find another magnetic order, and a gap that differs by about 1 eV).", "Occupations of the d shells' natural orbitals, out of 1 for each spin, with U = 1.7 eV on Mn: Mn1, majority 0.99 × 3, 0.54, 0.50 and minority 0.33, 0.28, 0.14, 0.13, 0.08; Mn2, majority 1.00, 0.99, 0.98, 0.97, 0.96 and minority 0.10, 0.07 × 2, 0.04 × 2."]}, "run_times": {"relaxation_and_ground_state": ["The learned potential PET-OMat, first guess at the structure, which DFT may not use (14 atoms): 10 s on 4 vCPUs (Intel Xeon).", "r²SCAN+U single point, 7 runs (14 atoms, spin-polarised): from 10 s (72 k-points) to 20 s (5×5×5 k-mesh, light settings) on 4 vCPUs (AMD EPYC), summing to 99 s.", "r²SCAN+U single point, 12 runs (spin-polarised): from 8 s (28 atoms, 64 k-points, light settings) to 21 s (14 atoms, 384 k-points) on 16 vCPUs (AMD EPYC), summing to 2.5 min.", "r²SCAN+U relaxation, 6 runs (spin-polarised): from 15 s (14 atoms, 5×5×5 k-mesh, 6 steps) to 29 s (28 atoms, 32 k-points, 5 steps) on 16 vCPUs (AMD EPYC), summing to 1.9 min.", "r²SCAN+U single point with band energies, 3 runs (28 atoms, 150 k-points, spin-polarised): from 19 s (bands at 17 k-points) to 36 s (bands at 108 k-points) on 16 vCPUs (AMD EPYC), summing to 84 s.", "Together these used 1.7 vCPU-hours."]}}